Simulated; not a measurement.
{"formula": "IrSbTe", "space_group": "P2_1/c", "property": "effective masses", "method": {"name": "r²SCAN without spin–orbit coupling or phonons, as the bare bands' conductivity masses, averaged over each edge's carriers at 300 K", "program": "The DFT code and BoltzTraP2 26.3.1", "known_error": "Our tests don't cover masses that fail their checks, or that are from a gap under 0.1 eV."}, "notes": ["Carrier masses, by BoltzTraP2 on the DFT code's bands in r²SCAN without spin–orbit coupling, whose gap is 0.09 eV. They are averaged over the carriers in all of a band edge's valleys at 300 K, with one relaxation time. Below, k is in the reciprocal axes of the conventional cell. The figures in these notes are only a guide, and aren't given as values."], "caution": "Some of these results are doubtful; see the notes after them.", "values": {"electron_mass_mₑ": null, "hole_mass_mₑ": null}, "structure": {"cell": {"a": 6.699, "b": 6.44, "c": 6.685, "beta": 104.81}, "sites": [["Ir", "4e", 0.2479, 0.0032, 0.2504], ["Sb", "4e", 0.1359, 0.1335, 0.8637], ["Te", "4e", 0.3557, 0.6291, 0.1454]], "relaxed_in": "r²SCAN", "starting_structure": "a calculated one from the Alexandria database"}, "ground_state": {"method": "r²SCAN", "program": "dft", "energy_above_hull_meV_per_atom": 0, "magnetic_order": "none"}, "notes_on_the_results": {"notes": ["Electrons, whose edge lies at the zone-boundary point k = (0.5, 0.5, −0.5): 0.36 mₑ along b, 0.47 at 9° from the normal to the bc plane and 0.59 at 9° from c, with a harmonic mean of 0.46. Their density-of-states mass, with all bands and valleys, is 0.91 mₑ. Two bands meet at the edge, to within 5 meV.", "Holes, whose edge lies at a point near k = (0.33, 0, −0.33): 0.18 mₑ at 2° from [101], 0.33 at 2° from [10−1] and 0.60 along b, with a harmonic mean of 0.29. Their density-of-states mass, with all bands and valleys, is 0.50 mₑ. At the edge's own wavevector, the next band lies 0.94 eV lower. Among the states within 0.1 eV of the edge, that vertical distance falls to about 0.80 eV.", "With a gap under 0.1 eV the masses are unsure, since a slight error in the levels could close it, or change a light mass greatly.", "The remaining notes are on the crystal's structure and ground state.", "Without spin–orbit coupling, a narrow gap in r²SCAN of a compound of Sb, Te, Hg or Tl can be too wide as well as too narrow."]}, "run_times": {"this_property": ["r²SCAN single point with band energies, 6 runs (12 atoms, 90 k-points): from 7 s (bands at 60 k-points) to 20 s (bands at 320 k-points) on 16 vCPUs (AMD EPYC), summing to 85 s.", "r²SCAN single point with band energies (12 atoms, 90 k-points, bands at 1 k-point): 20 s on 4 vCPUs (Intel Xeon).", "BoltzTraP2, band interpolation and Boltzmann transport (12 atoms, 3 bands, 834 irreducible k-points): 38 s on 4 vCPUs (AMD EPYC).", "Together these used 27 vCPU-minutes."]}}